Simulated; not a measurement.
{"material": "amorphous Sn₄₂Ga₃₅Zn₂₃ oxide", "family": "amorphous oxide semiconductors", "design": {"base": "Sn", "second": "Zn", "second_percent": 23, "third": "Ga", "third_percent": 35, "fourth": null, "fourth_percent": 0}, "nominal_atomic_percent": {"Ga": 13.49, "O": 61.46, "Sn": 16.18, "Zn": 8.86}, "method": "One cell of this glass, which learned potentials quenched from the melt and DFT then relaxed. One cell's values scatter about the glass's. Springs kept the hot anions from pairing. So fast a quench leaves more disorder than a real glass has, and the composition may really crystallise or unmix. VASP then calculated the cells in r²SCAN+rVV10 at one k-point, without spin. A cell counts as relaxed if no force is over 0.15 eV/Å. A learned potential proposes how the ions follow a strain or a field, and directions in which it slides are pinned. That can leave one cell's modulus a fifth too high. The moduli are Voigt's averages, an upper bound. Neighbours are counted within 1.32 times the cation's usual distance to its three nearest anions, and their means are over the cations. The mean bond length averages each kind of bond's median. The formation energy is from the elements' crystals and molecules, whose runs had their own cutoff and k-meshes, with no correction. The electrons' responses are plain r²SCAN's. The spectrum is of independent electrons on a finer mesh, with the empty bands raised by HSE06's shift. Tauc's line is fitted where α is 30,000 to 200,000 per cm, and no gap is given where it ends well below the cells' lowest transitions. The index is at 633 nm, from ε∞ in a finite field, with that spectrum's dispersion.", "check_against_measurements": {"summary": "Against measurements on dense films and bulk glasses of oxides and oxynitrides, this method's mean error, and its root-mean-square error in a change, were: density 1% low and 5% (45 cases); Young's modulus 18% low and 21% (29 cases); index 1% high and 3% (34 cases); dielectric constant κ 3% low and 37% (76 cases); Tauc gap 13% low and 23% (31 cases, and 1 with no value). Over amorphous materials of all sorts, they were 1% high and 2% for 50 bond lengths, and 1% high and 13% for 53 coordination numbers. No formation energy or thermal conductivity was compared.", "properties": {"density": {"bar": "met", "least_change_taken_as_resolved": "12%"}, "Young's modulus": {"bar": "missed, with an error in a change of 21% (23% among films), against a bar of 11% and 64% for predicting no change", "least_change_taken_as_resolved": "26%"}, "refractive index": {"bar": "missed, with an error in a change of 4.1% among films, against a bar of 3.5% and 19% for predicting no change", "least_change_taken_as_resolved": "7%"}, "dielectric constant κ": {"bar": "missed, with an error in a change of 37% (45% among films), against a bar of 15% and 90% for predicting no change", "least_change_taken_as_resolved": "57%"}, "mean bond length": {"bar": "missed, with an error in a change of 2.7% among films, against a bar of 2% and 22% for predicting no change", "least_change_taken_as_resolved": "4%"}, "mean coordination number": {"bar": "missed, with an error in a change of 13% (15% among films), against a bar of 10% and 69% for predicting no change", "least_change_taken_as_resolved": "17%"}}}, "atoms_in_the_cell": {"Ga": 14, "O": 62, "Sn": 16, "Zn": 9}, "density_g_per_cm3": 6.012, "youngs_modulus_gpa": 129.51, "mean_coordination": 4.923, "mean_bond_length_angstrom": 1.987, "formation_energy_ev_per_atom": -1.808, "bulk_modulus_gpa": 116.72, "shear_modulus_gpa": 49.241, "failures": [], "structure_from_the_learned_potential": {"cubic_cell_side_angstrom": 10.724, "positions_angstrom": {"Ga": [[8.12, 2.936, 8.647], [0.985, 6.175, 4.578], [8.639, 4.687, 1.245], [7.881, 1.432, 4.128], [7.928, 7.424, 10.33], [8.358, 6.982, 4.614], [3.895, 10.128, 5.702], [5.035, 1.693, 4.347], [1.075, 9.075, 5.752], [6.155, 9.337, 3.686], [10.206, 1.93, 6.391], [1.776, 1.232, 4.341], [3.933, 3.894, 10.723], [6.594, 6.032, 2.63]], "O": [[3.787, 9.757, 10.677], [0.135, 0.385, 1.585], [9.169, 6.256, 0.408], [7.076, 9.629, 7.845], [3.382, 4.703, 1.557], [0.841, 5.901, 2.662], [0.358, 2.67, 10.151], [0.635, 10.413, 4.56], [9.249, 8.989, 1.799], [4.807, 2.106, 2.38], [4.875, 8.644, 5.086], [5.699, 3.498, 10.479], [6.141, 0.78, 0.318], [5.174, 6.262, 6.468], [5.018, 0.729, 6.061], [1.216, 10.474, 9.645], [8.528, 10.342, 4.607], [3.587, 0.771, 8.594], [6.958, 6.688, 8.906], [6.551, 2.755, 4.77], [4.169, 4.913, 9.176], [6.34, 6.77, 0.936], [5.451, 5.456, 4.009], [6.919, 1.56, 8.44], [1.73, 7.951, 8.756], [7.767, 7.973, 6.133], [1.935, 5.387, 7.375], [3.412, 7.313, 2.77], [7.927, 5.396, 5.468], [4.365, 8.108, 8.281], [10.139, 7.538, 4.239], [9.463, 0.597, 7.354], [0.056, 4.765, 5.25], [9.989, 5.754, 8.297], [7.001, 4.288, 1.979], [10.027, 3.703, 1.855], [8.566, 5.957, 2.881], [2.065, 7.637, 5.098], [0.916, 8.053, 1.111], [9.768, 3.232, 7.724], [9.374, 2.302, 4.802], [3.141, 2.212, 0.287], [6.792, 8.95, 10.457], [2.721, 5.156, 4.754], [1.272, 2.122, 5.958], [3.192, 10.693, 4.032], [2.02, 3.083, 8.227], [6.998, 7.756, 3.535], [7.136, 4.177, 7.698], [2.471, 9.8, 6.784], [1.284, 2.416, 3.053], [4.98, 9.439, 2.218], [9.391, 8.507, 9.649], [9.086, 0.434, 10.35], [4.605, 3.529, 6.799], [3.603, 7.096, 10.711], [3.392, 2.549, 4.627], [1.62, 5.468, 10.187], [8.38, 3.192, 10.521], [8.161, 1.675, 2.227], [10.376, 8.641, 6.789], [6.301, 0.398, 3.785]], "Sn": [[9.792, 1.967, 0.896], [2.253, 6.362, 1.289], [2.938, 9.568, 8.811], [6.511, 2.491, 1.291], [2.644, 3.711, 6.26], [7.28, 10.703, 9.612], [10.024, 7.178, 2.154], [2.99, 6.415, 8.799], [4.014, 6.726, 4.711], [8.708, 9.737, 6.509], [6.195, 7.775, 7.409], [1.98, 1.609, 9.546], [0.553, 4.355, 8.861], [10.466, 9.649, 0.206], [6.196, 4.451, 5.833], [5.077, 8.304, 0.587]], "Zn": [[6.094, 4.942, 9.16], [2.995, 3.298, 2.794], [3.129, 9.163, 2.965], [10.525, 3.534, 3.73], [10.564, 7.566, 8.404], [9.362, 4.969, 6.629], [9.961, 10.156, 3.243], [5.085, 1.778, 7.673], [4.292, 0.657, 0.976]]}}, "structure_relaxed_by_dft": {"cubic_cell_side_angstrom": 10.716, "positions_angstrom": {"Ga": [[8.117, 2.934, 8.643], [0.989, 6.17, 4.582], [8.637, 4.683, 1.226], [7.87, 1.437, 4.132], [7.919, 7.42, 10.32], [8.361, 6.973, 4.609], [3.888, 10.117, 5.695], [5.02, 1.697, 4.341], [1.064, 9.066, 5.745], [6.157, 9.335, 3.685], [10.196, 1.925, 6.398], [1.762, 1.227, 4.336], [3.938, 3.891, 10.712], [6.598, 6.025, 2.628]], "O": [[3.777, 9.741, 10.664], [0.147, 0.378, 1.594], [9.177, 6.264, 0.405], [7.059, 9.63, 7.837], [3.382, 4.699, 1.557], [0.845, 5.892, 2.662], [0.368, 2.671, 10.157], [0.613, 10.412, 4.563], [9.236, 8.976, 1.788], [4.798, 2.111, 2.377], [4.885, 8.633, 5.09], [5.712, 3.499, 10.474], [6.152, 0.777, 0.326], [5.153, 6.257, 6.473], [5.014, 0.729, 6.053], [1.213, 10.47, 9.64], [8.501, 10.33, 4.612], [3.585, 0.772, 8.58], [6.959, 6.684, 8.884], [6.544, 2.759, 4.768], [4.171, 4.905, 9.155], [6.354, 6.764, 0.925], [5.447, 5.456, 4.01], [6.907, 1.56, 8.436], [1.726, 7.947, 8.751], [7.756, 7.957, 6.128], [1.925, 5.392, 7.369], [3.418, 7.295, 2.765], [7.923, 5.382, 5.454], [4.361, 8.114, 8.273], [10.151, 7.542, 4.24], [9.441, 0.592, 7.364], [0.061, 4.759, 5.268], [9.966, 5.748, 8.313], [7.004, 4.28, 1.99], [10.038, 3.715, 1.853], [8.579, 5.945, 2.883], [2.079, 7.635, 5.099], [0.934, 8.058, 1.119], [9.771, 3.231, 7.728], [9.366, 2.307, 4.806], [3.148, 2.201, 0.292], [6.776, 8.95, 10.434], [2.718, 5.153, 4.751], [1.272, 2.112, 5.969], [3.18, 10.678, 4.021], [2.024, 3.088, 8.226], [7.001, 7.75, 3.52], [7.127, 4.169, 7.682], [2.457, 9.802, 6.782], [1.26, 2.41, 3.041], [4.974, 9.43, 2.211], [9.379, 8.519, 9.636], [9.089, 0.443, 10.351], [4.592, 3.525, 6.776], [3.613, 7.077, 10.703], [3.367, 2.544, 4.614], [1.62, 5.469, 10.184], [8.387, 3.202, 10.517], [8.171, 1.675, 2.228], [10.359, 8.627, 6.791], [6.29, 0.41, 3.759]], "Sn": [[9.806, 1.97, 0.913], [2.255, 6.354, 1.289], [2.931, 9.564, 8.799], [6.511, 2.486, 1.3], [2.632, 3.707, 6.251], [7.287, 10.701, 9.605], [10.026, 7.174, 2.153], [2.993, 6.414, 8.786], [4.01, 6.722, 4.709], [8.693, 9.722, 6.513], [6.182, 7.776, 7.397], [1.985, 1.612, 9.54], [0.551, 4.355, 8.863], [10.466, 9.645, 0.204], [6.186, 4.454, 5.831], [5.078, 8.296, 0.582]], "Zn": [[6.104, 4.941, 9.165], [2.977, 3.277, 2.766], [3.114, 9.152, 2.945], [10.507, 3.552, 3.733], [10.556, 7.554, 8.406], [9.345, 4.97, 6.634], [9.937, 10.148, 3.239], [5.087, 1.788, 7.666], [4.302, 0.637, 0.986]]}}, "run_times": ["melt and quench on the learned potential PET-MAD-S 1.6 (with VASP's single points, to correct its pressure), 6 runs (96 to 104 atoms): 2,501 to 5,936 s each on 16 vCPUs (AMD EPYC, Intel Xeon).", "r²SCAN+rVV10 relaxation in VASP, 6 runs (96 to 104 atoms): 725 to 1,533 s each on 16 vCPUs (AMD EPYC, Intel Xeon).", "r²SCAN response to a field in VASP, 4 runs (101 to 104 atoms): 1,574 to 3,878 s each on 16 vCPUs (AMD EPYC, Intel Xeon).", "r²SCAN+rVV10 force constants in VASP, 4 runs (101 to 104 atoms): 1,566 to 2,545 s each on 16 vCPUs (AMD EPYC, Intel Xeon).", "r²SCAN+rVV10 elastic constants in VASP, 6 runs (96 to 104 atoms): 2,270 to 4,288 s each on 16 vCPUs (AMD EPYC, Intel Xeon).", "HSE06 levels in VASP, 4 runs (101 to 104 atoms): 378 to 1,359 s each on 16 vCPUs (AMD EPYC).", "r²SCAN optical spectrum in VASP, 4 runs (101 to 104 atoms): 1,232 to 2,815 s each on 16 vCPUs (AMD EPYC, Intel Xeon)."]}